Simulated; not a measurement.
{"formula": "K2InTe2", "space_group": "Cmc2_1", "property": "Bader charges", "method": {"name": "r²SCAN+rVV10, with Bader's analysis of the density", "program": "our DFT code", "known_error": "In our tests on over 100 crystals, our DFT code's and VASP's mean charges of an element differed by 0.01 e in the median, and by about 0.3 e at most, in perchlorates, where our DFT code's match a calculation with all the electrons."}, "notes": ["Sites are numbered by element in the order of the structure's list, and are given only where an element's atoms differ by 0.05 e or more.", "A Bader charge is not an oxidation state: in a salt it's usually smaller, and in an alloy it also counts how the atoms share the space.", "Our own script averages the atoms' charges, and gives any maximum of the density on a bond between two like atoms of a non-metal or metalloid to those atoms.", "Electrons between the atoms, as in an electride, count as an atom's unless the density has a maximum there.", "The values leave out spin–orbit coupling."], "structure": {"cell": {"a": 5.506, "b": 18.057, "c": 7.459}, "sites": [["K", "4a", 0, 0.014, 0], ["K", "4a", 0, 0.1999, 0.2428], ["In", "4a", 0, 0.3999, 0.1654], ["Te", "4a", 0, 0.1607, 0.7196], ["Te", "4a", 0, 0.4385, 0.7721]], "relaxed_in": "r²SCAN+rVV10", "starting_structure": "a calculated one from the Alexandria database"}, "values": {"mean_charges_e": {"K": 0.79, "In": 0.48, "Te": -1.03}, "charges_of_unlike_sites_e": {"K1": 0.76, "K2": 0.81, "Te1": -1.0, "Te2": -1.06}, "mean_basin_volumes_Å3": {"K": 22.9, "In": 29.9, "Te": 54.8}}, "ground_state": {"method": "r²SCAN+rVV10", "program": "our DFT code", "energy_above_hull_meV_per_atom": 64, "magnetic_order": "none"}, "run_times": {"this_property": ["Our DFT code, r²SCAN+rVV10 single point with Bader charges (10 atoms, 240 k-points): 68 s on 16 vCPUs (Intel Xeon)."]}}